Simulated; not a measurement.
{"formula": "MgGaAlTe4", "space_group": "I-4", "property": "Bader charges", "method": {"name": "r²SCAN+rVV10, with Bader's analysis of the density", "program": "our DFT code", "known_error": "In our tests on over 100 crystals, our DFT code's and VASP's mean charges of an element differed by 0.01 e in the median, and by about 0.3 e at most, in perchlorates, where our DFT code's match a calculation with all the electrons."}, "notes": ["A Bader charge is not an oxidation state: in a salt it's usually smaller, and in an alloy it also counts how the atoms share the space.", "Our own script averages the atoms' charges, and gives any maximum of the density on a bond between two like atoms of a non-metal or metalloid to those atoms.", "The values leave out spin–orbit coupling.", "The remaining notes are on the crystal's structure and ground state.", "The gap in r²SCAN+rVV10 is typically 20 to 30% too narrow, by our tests.", "With spin–orbit coupling a gap in r²SCAN+rVV10 is usually too narrow, so it needn't be nearer the real one than the gap without."], "values": {"mean_charges_e": {"Mg": 1.59, "Ga": 0.71, "Al": 1.99, "Te": -1.07}, "mean_basin_volumes_Å3": {"Mg": 7.7, "Ga": 18.1, "Al": 8.5, "Te": 47.7}}, "structure": {"cell": {"a": 6.183, "c": 11.766}, "sites": [["Mg", "2a", 0, 0, 0], ["Ga", "2c", 0, 0.5, 0.25], ["Al", "2b", 0, 0, 0.5], ["Te", "8g", 0.2291, 0.2472, 0.6358]], "relaxed_in": "r²SCAN+rVV10", "starting_structure": "a calculated one from the Open Quantum Materials Database"}, "ground_state": {"method": "r²SCAN+rVV10", "program": "our DFT code", "energy_above_hull_meV_per_atom": 2, "magnetic_order": "none"}, "run_times": {"this_property": ["Our DFT code, r²SCAN+rVV10 single point with Bader charges (7 atoms, 200 k-points): 31 s on 4 vCPUs (AMD EPYC)."]}}